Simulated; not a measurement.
{"formula": "Ca3Pd4In4", "space_group": "Immm", "property": "optical response and colour of a metal", "method": {"name": "r²SCAN", "program": "dft", "known_error": "In our tests on 21 metals, its reflectance near 633 nm missed the measured one by 4 percentage points in the median, but by 19 to 28 in copper, TiN and AuAl₂, and in an earlier test by 38 in VN."}, "notes": ["The spectrum is that of independent particles, without local fields or spin–orbit coupling. The free electrons' damping isn't calculated, but taken as 0.1 eV. The transitions between bands are smeared by 0.1 eV, and their lifetimes, which would smooth peaks and dips, are left out.", "A reflectance is a flat surface's at normal incidence, and the colour is that of its mirror reflection in daylight. They and ε are means over polarisations. The film is free-standing and has that mean ε, and the sunlight is AM1.5G. The sphere is far smaller than the wavelength, and a value for a range is a mean over photon energy. The dip is the lowest clear local minimum from 390 to 750 nm, and its place is only rough.", "The lowest plasmon is taken as the first energy at which ε₁ rises through zero with an ε₂ under 2, or under 5 if that zero is sharp. The strongest peak of energy loss can lie far higher. Over 8 eV ε₁ often grazes zero, so the plasmon can be many eV wide, and another zero could have counted. Its energy hasn't been tested against measurement."], "structure": {"cell": {"a": 4.268, "b": 7.819, "c": 14.733}, "sites": [["Ca", "2a", 0, 0, 0], ["Ca", "4j", 0.5, 0, 0.3812], ["Pd", "4h", 0, 0.1829, 0.5], ["Pd", "4i", 0, 0, 0.2203], ["In", "8l", 0, 0.301, 0.329]], "relaxed_in": "r²SCAN", "starting_structure": "a calculated one from the Alexandria database"}, "values": {"unscreened_plasma_energy_of_free_electrons_eV": 4.39, "least_unscreened_plasma_energy_over_polarisations_eV": 4.03, "polarisation_of_plasmon_and_onset": "along a", "lowest_plasmon_eV": 10.97, "interband_onset_eV": null, "reflectance_percent": {"450 nm": 44, "550 nm": 61, "633 nm": 66, "650 nm": 67}, "permittivity_at_633_nm": {"ε1": -9.4, "ε2": 12}, "dip_in_reflectance": {"wavelength_nm": 440, "reflectance_percent": 44}, "interband_ε2": {"0.5 eV": 83, "0.75 eV": 43, "1 eV": 28, "1.25 eV": 32, "1.5 eV": 23, "2 eV": 12, "3 eV": 9.4, "5 eV": 3.6}, "plasmonic_quality_−ε1/ε2_at_633_nm": 0.76, "colour_CIELAB": {"L*": 82, "a*": -2, "b*": 14, "C*": 14}, "sunlight_absorbed_by_an_opaque_piece_percent": 34, "daylight_through_a_10_nm_film_percent": 36, "width_of_hyperbolic_range_eV": 0.0, "absorption_of_a_small_sphere_in_water_um2_per_um3": {"400 to 700 nm": 26, "700 to 1350 nm": 4.7}, "mean_interband_ε2_from_800_to_2500_nm": 38}, "ground_state": {"method": "r²SCAN", "program": "dft", "energy_above_hull_meV_per_atom": 36, "magnetic_order": "none"}, "notes_on_the_results": {"notes": ["The free electrons' plasma energy is 4.39 eV (4.8 along a, 4.0 along b and 4.3 along c). The plasmon is given for light polarised along a, where the crystal conducts best. That polarisation's ε₁ first rises through zero at 5.82 eV, but with an ε₂ of 3.6 that is too damped to count as a plasmon. With such a loss a zero counts only if its width is under a fifth of its energy, and this one's width is more than that energy. The lowest zero that is sharp, or has little loss, is the plasmon at 10.97 eV.", "Up to 8 eV, the mean ε₂ of the transitions between bands has a local peak of 9.6 at 3.1 eV. For light polarised along a, the ε₂ of the transitions between bands is already over 1 at 0.3 eV, the lowest energy that is looked at, so no onset is given. A clear window, in which it stays under 1 just above the plasmon, is looked for only where the plasmon lies under 5 eV.", "At 633 nm, depending on the polarisation, it reflects 60% along a, 68% along b and 68% along c, a contrast of 9 points by the unrounded values.", "Between 0.5 and 5 eV, a small sphere of it in water absorbs with its most prominent peak at 2.64 eV, where its cross-section for each volume is 38 μm² per μm³ and ε is −2.7 + 5.8i for the polarisation that absorbs most. By 5 eV that cross-section has risen further, to 104. The sphere's plasmon needs ε₁ near −3.5 and a small ε₂.", "From 6.13 eV to 6.65 eV, ε₁ is negative for one polarisation and positive for another, and that is the widest of several such stretches. But to count as hyperbolic it has to be larger in size than ε₂ in both, and no such range is 0.05 eV wide. Within that stretch it comes nearest at 6.44 eV, where ε is 0.68 + 3.8i along a, −0.62 + 3.0i along b and 0.02 + 3.3i along c."]}, "run_times": {"this_property": ["r²SCAN single point with independent-particle optics (11 atoms, 240 k-points, 60-point k-mesh for the optics, 184 bands, k·p interpolation between the k-points): 2.4 min on 4 vCPUs (AMD EPYC)."]}}